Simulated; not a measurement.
{"formula": "Mg3TeO6", "space_group": "R-3", "property": "point defect", "of": {"defect": "interstitial O"}, "method": {"name": "HSE06 supercell at one k-point, with the atoms held where r²SCAN left them after a search in PBEsol, and corrected for its size", "program": "VASP 6.6.1, with our DFT code for the band gap and the permittivities, and pydefect 0.10.1 for the correction", "known_error": "This sort of defect wasn't checked systematically, but donors' levels deeper than 0.1 eV were 0.3 eV from measured ones on average, and anion vacancies' 0.5 eV."}, "notes": ["Charges from +2 to −2 were calculated, in a supercell of 80 atoms whose images lie 10.3 Å apart. There, at one mean-value k-point, away from Γ, VASP relaxed 20 defect structures with PBEsol, and then, with r²SCAN, the best at each charge that the defect held. A relaxation stops, often at its first step in the second functional, once it is predicted to gain under 4 meV more in the first or 8 meV in the second, and that gain is counted. One that runs out of steps may have up to 50 meV left. The size correction (after Kumagai and Oba) uses a static permittivity of 7.6 to 9.2 by axis.", "Each charge's spin was chosen at a k-point that splits degenerate levels, and in PBEsol unless another came close there, so a higher one may be the true one. Only its likeliest places were calculated, so a lower one may have been missed. Only the nearest neighbours are listed, so longer bonds may be left out.", "The remaining notes are on the crystal's structure and ground state.", "The gap in r²SCAN is typically 20 to 30% too narrow, by our tests."], "caution": "Some of these results are doubtful; see the notes after them.", "structure": {"cell": {"a": 8.6, "c": 10.323}, "sites": [["Mg", "18f", 0.0404, 0.2654, 0.2111], ["Te", "3a", 0, 0, 0], ["Te", "3b", 0, 0, 0.5], ["O", "18f", 0.025, 0.1857, 0.8844], ["O", "18f", 0.0291, 0.2017, 0.4006]], "relaxed_in": "r²SCAN", "starting_structure": "a calculated one from the Materials Project"}, "values": {"host_band_gap_eV": 5.1, "stable_charges": [2, 1, 0, -2], "transition_levels": [{"charges": "+2/+1", "above_valence_band_eV": 0.77, "below_conduction_band_eV": 4.33}, {"charges": "+1/0", "above_valence_band_eV": 1.15, "below_conduction_band_eV": 3.95}, {"charges": "0/-2", "above_valence_band_eV": 3.48, "below_conduction_band_eV": 1.62}]}, "ground_state": {"method": "r²SCAN", "program": "our DFT code", "energy_above_hull_meV_per_atom": 0, "magnetic_order": "none"}, "notes_on_the_results": {"notes": ["VASP then ran HSE06 on five of the defect's structures and on the perfect cell, with the atoms held. Those are the states that were stable in r²SCAN or might become so, and the hybrid hasn't tested any other charge. The valence-band top is the perfect cell's highest level, moved by r²SCAN's step from its k-point to the true top, and the gap of 5.1 eV is HSE06's by our DFT code. These values leave out spin–orbit coupling, which hardly changes the ground state's gap.", "As the Fermi level rises through the gap, the defect's charge goes from +2 to +1, then 0, then −2. (+2/+1) lies 0.77 eV above the valence-band top and 4.33 eV below the conduction-band bottom. (+1/0) lies 1.15 eV above the valence-band top and 3.95 eV below the conduction-band bottom. (0/−2) lies 3.48 eV above the valence-band top and 1.62 eV below the conduction-band bottom. It takes more than one electron at once (negative U), and there the charge −1 lies 0.58 eV higher.", "Counting from the valence-band top, the study from r²SCAN's energies, in the same gap, has (+2/+1) at 0.52 eV; (+1/0) at 1.34 eV; (0/−2) at 3.43 eV.", "At a charge of −2, it has 1 Te at 1.98 Å, 3 Mg at 2.00 Å and 3 O at 2.36 Å. At a charge of 0, it has 1 O at 1.50 Å. At a charge of +1, with one unpaired electron and 77% of the atoms' spin on two O, it has 1 O at 1.42 Å. At a charge of +2, it has 2 O at 1.45 Å.", "At a charge of 0, HSE06 leaves a force of 1.3 eV/Å, net of any in the perfect cell, on an atom, so that state might gain up to some tenths of an eV by relaxing.", "In the study in r²SCAN, the last hole at a charge of +2 is bound hardly more deeply, if at all, than one that traps itself in the perfect crystal, which gains 0.80 eV with its self-interaction avoided. So it may belong or pass to the host, and that charge may not be stable. HSE06 often makes so wide a gap too narrow, by a few tenths of an eV or, in the widest, by over 2 eV, so levels may lie further from one edge or both than is given, and one just inside the true gap may be missed.", "The remaining notes are on the crystal's structure and ground state.", "Learned potentials relaxed some other structures of this formula and put them higher, and DFT didn't calculate them, so one may still be lower."]}, "run_times": {"this_property": ["Our DFT code, r²SCAN single point (20 atoms, 54 k-points): 5 s on 4 vCPUs (AMD EPYC 9R45).", "Our DFT code, HSE06 single point with band energies (20 atoms, 3×3×3 k-mesh, bands at 2 k-points): 34 s on 16 vCPUs (AMD EPYC).", "Our DFT code, r²SCAN single point with band energies (20 atoms, 108 k-points, bands at 4 k-points): 10 s on 4 vCPUs (AMD EPYC).", "Our DFT code, r²SCAN DFPT Γ-point phonons, permittivity and Born charges with their ground state (20 atoms, 54 k-points, further k-points of its own for the field's response): 30 s on 16 vCPUs (AMD EPYC).", "pydefect, finite-size charge corrections, 21 runs: 2 to 4 s each on 4 vCPUs, summing to 53 s.", "Its runs, timed or not, include those on the perfect crystal, and the semilocal search for the defect's structures."]}}